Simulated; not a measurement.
{"material": "amorphous C₆₅Si₂₈O₇ at 2.133 g/cm³", "family": "covalent amorphous films", "design": {"base": "C", "second": "Si", "second_percent": 28, "third": "O", "third_percent": 7, "fourth": null, "fourth_percent": 0, "packing": 76}, "nominal_atomic_percent": {"C": 65.0, "O": 7.0, "Si": 28.0}, "method": "One cell of this glass, which learned potentials quenched from the melt and DFT then relaxed. One cell's values scatter about the glass's. Springs hindered gas molecules from forming while it was hot, and O from bonding to C or H. The density is an input. So fast a quench leaves far more dangling bonds than a real film has, and the composition may really crystallise or unmix. VASP then calculated the cells in r²SCAN+rVV10 at one k-point, without spin. A cell counts as relaxed if no force is over 0.15 eV/Å. A learned potential proposes how the ions follow a strain or a field, and directions in which it slides are pinned. That can leave one cell's modulus a fifth too high. The moduli are Voigt's averages, an upper bound. Neighbours are counted within 0.4 Å of the sum of their covalent radii but not across four-membered rings, and their means are over the atoms other than hydrogen. The mean bond length averages each kind of bond's median, and leaves out bonds to hydrogen. The formation energy is from the elements' crystals and molecules, whose runs had their own cutoff and k-meshes, with no correction. The electrons' responses are plain r²SCAN's. The spectrum is of independent electrons on a finer mesh, with the empty bands raised by HSE06's shift. The index is at 633 nm, from ε∞ in a finite field, with that spectrum's dispersion. A defect's absorption can pull a cell's index below √ε∞.", "check_against_measurements": {"summary": "Against measurements on deposited films, at their measured densities, this method's mean error, and its root-mean-square error in a change, were: Young's modulus 15% high and 31% (9 cases, and 4 with no value); index 31% high and 76% (10 cases, and 7 with no value); dielectric constant κ 4% low and 23% (13 cases, and 1 with no value). Over amorphous materials of all sorts, they were 1% high and 2% for 50 bond lengths, and 1% high and 13% for 53 coordination numbers. The index did no better than predicting no change. No formation energy or thermal conductivity was compared.", "properties": {"Young's modulus": {"bar": "missed, with an error in a change of 31%, against a bar of 22% and 143% for predicting no change", "least_change_taken_as_resolved": "37%"}, "dielectric constant κ": {"bar": "missed, with an error in a change of 23%, against a bar of 15% and 40% for predicting no change", "least_change_taken_as_resolved": "27%"}, "mean bond length": {"bar": "missed, with an error in a change of 2.7% among films, against a bar of 2% and 22% for predicting no change", "least_change_taken_as_resolved": "4%"}, "mean coordination number": {"bar": "missed, with an error in a change of 13% (15% among films), against a bar of 10% and 69% for predicting no change", "least_change_taken_as_resolved": "17%"}}, "failed": {"refractive index": "an error in a change of 76%, against a bar of 3.5% and 18% for predicting no change"}}, "atoms_in_the_cell": {"C": 65, "O": 7, "Si": 28}, "density_g_per_cm3": 2.133, "youngs_modulus_gpa": 144.684, "mean_coordination": 3.22, "mean_bond_length_angstrom": 1.729, "formation_energy_ev_per_atom": 0.248, "pressure_gpa": -3.104, "bulk_modulus_gpa": 92.303, "shear_modulus_gpa": 58.399, "hse06_gap_between_levels_at_gamma_ev": 0.585, "failures": ["It gave no response to a field. Its gap in r²SCAN is under 0.25 eV, which is too narrow for a finite field."], "structure_from_the_learned_potential": {"cubic_cell_side_angstrom": 10.934, "positions_angstrom": {"C": [[0.049, 9.897, 0.432], [0.211, 0.479, 0.584], [5.193, 1.062, 0.217], [0.101, 9.336, 4.585], [5.56, 0.099, 9.068], [4.409, 5.149, 3.354], [0.588, 9.589, 10.102], [0.021, 10.637, 5.136], [2.517, 3.036, 4.539], [5.069, 0.955, 1.592], [0.874, 8.29, 9.711], [10.009, 6.81, 7.661], [7.306, 8.198, 8.832], [8.172, 9.678, 3.206], [1.657, 3.969, 8.803], [5.017, 9.517, 0.088], [1.323, 5.173, 8.124], [8.641, 6.167, 3.12], [6.233, 5.398, 6.15], [5.462, 2.149, 10.242], [0.994, 0.823, 10.326], [2.989, 5.406, 10.26], [5.221, 10.774, 10.43], [1.024, 10.731, 9.4], [3.887, 4.578, 2.2], [5.862, 4.696, 10.858], [3.927, 7.671, 4.69], [2.476, 5.74, 5.447], [2.143, 2.965, 10.791], [10.6, 6.563, 6.239], [5.393, 8.692, 6.823], [5.37, 3.313, 7.12], [7.009, 9.172, 3.72], [1.078, 2.642, 8.716], [2.396, 2.714, 3.242], [6.646, 1.223, 4.851], [10.571, 0.809, 4.31], [1.306, 10.779, 7.962], [10.395, 0.455, 2.874], [7.58, 5.13, 6.216], [1.555, 1.909, 2.178], [1.916, 8.075, 8.746], [7.961, 6.854, 4.061], [6.955, 7.394, 9.739], [2.335, 2.715, 1.204], [1.4, 2.099, 10.0], [5.054, 7.121, 1.218], [6.721, 7.712, 4.041], [7.782, 10.66, 7.25], [3.082, 3.406, 2.172], [0.497, 1.024, 1.971], [2.402, 4.132, 10.002], [5.713, 3.474, 10.544], [10.455, 2.131, 4.829], [5.058, 0.437, 2.699], [2.599, 7.043, 5.084], [8.986, 10.038, 7.283], [0.034, 7.287, 10.347], [5.184, 4.314, 6.268], [5.804, 2.189, 7.672], [9.296, 2.992, 4.616], [10.242, 7.591, 0.591], [4.921, 8.419, 0.615], [5.607, 1.517, 8.922], [10.438, 8.88, 1.229]], "O": [[9.595, 3.477, 7.498], [8.33, 0.399, 0.761], [10.289, 4.145, 2.129], [9.044, 2.836, 0.458], [9.381, 1.436, 9.312], [10.253, 4.616, 10.048], [7.598, 3.66, 2.909]], "Si": [[9.407, 1.335, 10.924], [4.196, 5.541, 0.642], [8.465, 0.45, 2.433], [10.721, 5.91, 9.109], [7.169, 1.44, 6.546], [8.445, 3.417, 6.302], [9.103, 4.332, 3.278], [7.721, 2.182, 3.739], [2.449, 6.394, 8.884], [10.613, 0.086, 6.948], [5.706, 10.704, 4.244], [0.906, 7.988, 5.564], [10.059, 9.456, 2.982], [2.082, 9.194, 7.278], [6.639, 6.415, 0.289], [8.722, 6.626, 5.847], [9.619, 4.347, 0.599], [2.135, 1.535, 7.428], [5.654, 7.292, 5.726], [5.005, 6.967, 3.219], [6.308, 9.688, 7.975], [0.927, 5.127, 6.305], [8.766, 8.162, 7.592], [3.746, 4.44, 4.964], [10.291, 2.104, 8.092], [8.797, 6.413, 1.24], [4.139, 9.369, 5.684], [1.08, 2.794, 5.667]]}}, "structure_relaxed_by_dft": {"cubic_cell_side_angstrom": 10.934, "positions_angstrom": {"C": [[0.032, 9.895, 0.445], [0.185, 0.479, 0.606], [5.228, 1.044, 0.205], [0.123, 9.348, 4.577], [5.555, 0.092, 9.044], [4.413, 5.155, 3.341], [0.549, 9.591, 10.095], [0.077, 10.658, 5.13], [2.5, 3.043, 4.557], [5.123, 0.958, 1.581], [0.833, 8.278, 9.711], [9.996, 6.792, 7.672], [7.32, 8.233, 8.823], [8.14, 9.702, 3.224], [1.59, 3.962, 8.835], [5.031, 9.495, 0.071], [1.293, 5.148, 8.12], [8.68, 6.216, 3.145], [6.224, 5.384, 6.134], [5.492, 2.142, 10.217], [0.968, 0.824, 10.344], [2.933, 5.419, 10.278], [5.219, 10.76, 10.422], [0.96, 10.732, 9.393], [3.899, 4.566, 2.19], [5.84, 4.695, 10.83], [3.939, 7.661, 4.667], [2.462, 5.758, 5.454], [2.135, 2.961, 10.807], [10.582, 6.566, 6.258], [5.383, 8.682, 6.794], [5.378, 3.265, 7.056], [6.968, 9.189, 3.749], [1.106, 2.613, 8.703], [2.387, 2.7, 3.254], [6.707, 1.217, 4.832], [10.579, 0.82, 4.322], [1.289, 10.795, 7.965], [10.347, 0.473, 2.888], [7.576, 5.103, 6.212], [1.55, 1.898, 2.21], [1.822, 8.043, 8.699], [7.975, 6.903, 4.082], [6.933, 7.413, 9.703], [2.335, 2.702, 1.23], [1.431, 2.074, 10.011], [5.096, 7.099, 1.197], [6.729, 7.717, 4.037], [7.813, 10.675, 7.263], [3.084, 3.388, 2.178], [0.472, 1.026, 1.989], [2.353, 4.14, 10.034], [5.741, 3.453, 10.513], [10.484, 2.139, 4.831], [5.083, 0.423, 2.685], [2.584, 7.06, 5.057], [9.023, 10.063, 7.29], [0.016, 7.275, 10.371], [5.183, 4.283, 6.224], [5.826, 2.167, 7.635], [9.317, 3.01, 4.604], [10.228, 7.589, 0.606], [4.931, 8.4, 0.614], [5.615, 1.508, 8.896], [10.438, 8.889, 1.254]], "O": [[9.607, 3.497, 7.513], [8.297, 0.384, 0.782], [10.35, 4.199, 2.152], [9.081, 2.824, 0.538], [9.338, 1.478, 9.351], [10.243, 4.613, 10.079], [7.623, 3.75, 2.935]], "Si": [[9.387, 1.324, 0.026], [4.214, 5.504, 0.612], [8.427, 0.473, 2.452], [10.716, 5.89, 9.13], [7.211, 1.435, 6.535], [8.46, 3.408, 6.304], [9.156, 4.387, 3.317], [7.725, 2.232, 3.697], [2.491, 6.365, 8.824], [10.626, 0.129, 6.946], [5.741, 10.713, 4.224], [0.917, 7.987, 5.55], [10.033, 9.465, 2.99], [2.052, 9.203, 7.29], [6.673, 6.38, 0.286], [8.697, 6.599, 5.866], [9.635, 4.346, 0.649], [2.183, 1.502, 7.448], [5.63, 7.247, 5.708], [5.016, 6.958, 3.19], [6.299, 9.708, 7.942], [0.915, 5.111, 6.298], [8.787, 8.184, 7.585], [3.732, 4.451, 4.95], [10.265, 2.112, 8.13], [8.796, 6.424, 1.254], [4.149, 9.373, 5.621], [1.089, 2.778, 5.696]]}}, "run_times": ["melt and quenches on learned NEPs in LAMMPS, and an anneal on PET-MAD-S 1.6, 6 runs (100 atoms): 5,025 to 5,323 s each on 4 vCPUs (AMD EPYC).", "r²SCAN+rVV10 relaxation in VASP, 4 runs (100 atoms): 313 to 939 s each on 16 vCPUs (AMD EPYC, Intel Xeon).", "a step, with no result, 2 runs: 90 to 109 s each on 16 vCPUs (AMD EPYC).", "r²SCAN+rVV10 elastic constants in VASP, 4 runs (100 atoms): 698 to 1,892 s each on 16 vCPUs (AMD EPYC, Intel Xeon).", "HSE06 levels in VASP, 2 runs (100 atoms): 99 to 104 s each on 16 vCPUs (AMD EPYC).", "r²SCAN optical spectrum in VASP, 2 runs (100 atoms): 304 to 494 s each on 16 vCPUs (AMD EPYC)."]}